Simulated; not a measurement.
{"formula": "Ti2Rh2Zn3", "space_group": "C2/m", "property": "optical response and colour of a metal", "method": {"name": "r²SCAN", "program": "dft", "known_error": "In our tests on 21 metals, its reflectance near 633 nm missed the measured one by 4 percentage points in the median, but by 19 to 28 in copper, TiN and AuAl₂, and in an earlier test by 38 in VN."}, "notes": ["The spectrum is that of independent particles, without local fields or spin–orbit coupling. The free electrons' damping isn't calculated, but taken as 0.1 eV. The transitions between bands are smeared by 0.1 eV, and their lifetimes, which would smooth peaks and dips, are left out.", "A reflectance is a flat surface's at normal incidence, and the colour is that of its mirror reflection in daylight. They and ε are means over polarisations. The film is free-standing and has that mean ε, and the sunlight is AM1.5G. The sphere is far smaller than the wavelength, and a value for a range is a mean over photon energy. The dip is the lowest clear local minimum from 390 to 750 nm, and its place is only rough.", "The lowest plasmon is taken as the first energy at which ε₁ rises through zero with an ε₂ under 2, or under 5 if that zero is sharp. The strongest peak of energy loss can lie far higher. Over 8 eV ε₁ often grazes zero, so the plasmon can be many eV wide, and another zero could have counted. Its energy hasn't been tested against measurement."], "structure": {"cell": {"a": 7.591, "b": 4.431, "c": 7.158, "beta": 121.01}, "sites": [["Ti", "4i", 0.2543, 0, 0.8325], ["Rh", "4i", 0.4469, 0, 0.2442], ["Zn", "2a", 0, 0, 0], ["Zn", "4i", 0.1901, 0, 0.4006]], "relaxed_in": "r²SCAN", "starting_structure": "a calculated one from the Alexandria database"}, "values": {"unscreened_plasma_energy_of_free_electrons_eV": 2.92, "least_unscreened_plasma_energy_over_polarisations_eV": 2.77, "polarisation_of_plasmon_and_onset": "in the direction in which the crystal conducts best", "lowest_plasmon_eV": 13.31, "interband_onset_eV": null, "reflectance_percent": {"450 nm": 47, "550 nm": 52, "633 nm": 53, "650 nm": 53}, "permittivity_at_633_nm": {"ε1": 6.0, "ε2": 23}, "dip_in_reflectance": {"wavelength_nm": 420, "reflectance_percent": 45}, "interband_ε2": {"0.5 eV": 53, "0.75 eV": 38, "1 eV": 32, "1.25 eV": 25, "1.5 eV": 25, "2 eV": 23, "3 eV": 15, "5 eV": 12}, "colour_CIELAB": {"L*": 77, "a*": -2, "b*": 5, "C*": 5}, "sunlight_absorbed_by_an_opaque_piece_percent": 46, "daylight_through_a_10_nm_film_percent": 21, "width_of_hyperbolic_range_eV": 0.0, "absorption_of_a_small_sphere_in_water_um2_per_um3": {"400 to 700 nm": 13, "700 to 1350 nm": 4.6}, "mean_interband_ε2_from_800_to_2500_nm": 33}, "ground_state": {"method": "r²SCAN", "program": "dft", "energy_above_hull_meV_per_atom": 70, "magnetic_order": "none"}, "notes_on_the_results": {"notes": ["The free electrons' plasma energy is 2.92 eV (3.1 along c, 2.8 along b and 2.8 perpendicular to the bc plane). The plasmon is given for light polarised in the direction in which the crystal conducts best. That polarisation's ε₁ first rises through zero at 0.98 eV, but with an ε₂ of 28 that is too damped to count as a plasmon. The lowest zero that is sharp, or has little loss, is the plasmon at 13.31 eV.", "Up to 8 eV, the mean ε₂ of the transitions between bands has a local peak of 20 at 4.1 eV. For light polarised in the direction in which the crystal conducts best, the ε₂ of the transitions between bands is already over 1 at 0.3 eV, the lowest energy that is looked at, so no onset is given. A clear window, in which it stays under 1 just above the plasmon, is looked for only where the plasmon lies under 5 eV.", "At 633 nm, depending on the polarisation, the reflectance runs from 50 to 54%, a contrast of 5 points by the unrounded values.", "The absorption of a small sphere of it in water has no strong, clear peak between 0.5 and 5 eV, but rises to 43 μm² per μm³ by 5 eV. The sphere's plasmon needs ε₁ near −3.5 and a small ε₂.", "From 0.38 eV to 1.17 eV, ε₁ is negative for one polarisation and positive for another, and that is the widest of several such stretches. But to count as hyperbolic it has to be larger in size than ε₂ in both, and no such range is 0.05 eV wide. Within that stretch it comes nearest at 0.60 eV, where ε is −22 + 54i along c and 20 + 40i perpendicular to the bc plane."]}, "run_times": {"this_property": ["r²SCAN single point with independent-particle optics (7 atoms, 576 k-points, 144-point k-mesh for the optics, 101 bands, k·p interpolation between the k-points): 69 s on 4 vCPUs (AMD EPYC)."]}}